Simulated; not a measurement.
{"formula": "Rb3Tm2PuS6", "space_group": "C2/m", "property": "relaxed structure and formation energy", "method": {"name": "r²SCAN+rVV10", "program": "our DFT code", "known_error": "On compounds of Pa to Cm in our tests, with or without rVV10, it missed over 50 measured formation enthalpies by 0.07 to 0.08 eV per atom and 147 volumes by 2.2% on average."}, "notes": ["A learned potential took the relaxation's first steps, and DFT finished it. No distortion of lower symmetry was looked for, except any that an order of spins or orbitals brings, so the crystal may be unstable against one.", "The hull is built from a list of measured and predicted phases of these elements, in the same method. Most of those were relaxed by a learned potential and then loosely by DFT, which in a few left the potential's cell as it was.", "The density takes Pu's mass number as 244.", "A label such as Rb1 counts that element's sites, in the structure's order.", "Our list of phases has no other structure of this formula, so none was compared.", "Tm is calculated as trivalent, with its 4f electrons held in the core, so their moment and levels are left out. Its PAW file is pslibrary's, regenerated with an added f projector that was set by agreement with VASP.", "Holding 4f in the core leaves false steps in formation energy from one lanthanide to the next. The energy above the hull mostly cancels these steps. A frozen 4f shell overstates the lanthanides' contraction. In our r²SCAN tests against measured cells, insulators' volumes were typically 2% too large with Pr or Nd and 1 to 2% too small with Dy to Tm, against 0.5% too large with Y, La or Lu. Tm's empty 4f level may really lie below the conduction band, and narrow the gap.", "A partly filled 5f shell has several states in r²SCAN, and a calculation can end in one that is up to 0.1 eV per atom above the lowest, with another gap and another ranking of the magnetic orders.", "The moments on plutonium are the spins alone, without the orbital moment, which opposes the spin and is usually as large or larger. The real moments on plutonium, and their order, may be quite different, or they may vanish. With five 5f electrons plutonium's real moment is about 1 μB at most, and with six it is zero, so a larger spin here doesn't mean a larger real moment.", "Plutonium has no stable isotope, so this crystal is radioactive.", "r²SCAN+rVV10 can choose the wrong magnetic order, or give one to a crystal that really has none."], "caution": "Some of these results are doubtful; see the notes after them.", "values": {"formation_energy_eV_per_atom": -2.102, "energy_above_hull_meV_per_atom": 4, "band_gap_eV": 1.0, "gap_is_direct": true, "least_direct_gap_eV": 1.0, "density_g_per_cm3": 5.32, "volume_Å3_per_atom": 26.82, "magnetic_order_without_4f_moments": "ferromagnetic", "kind_of_order_is_decided_in_this_method": false, "net_moment_without_4f_moments_μB_per_formula_unit": 5.0, "dimensions_of_bonding": 3, "is_polar": false, "nearest_neighbours_Å": {"Tm–S": 2.72, "Pu–S": 2.8, "Rb–S": 3.26}, "neighbours": {"Rb1": "6 S (2 at 3.26 and 4 at 3.33 Å) [RbS₆ octahedron, angles 75 to 105°]", "Rb2": "6 S (2 at 3.26, 2 at 3.31 and 2 at 3.32 Å) [RbS₆ octahedron, angles 74 to 106°]", "Tm": "6 S (2 at 2.72 and 4 at 2.73 Å) [TmS₆ octahedron, angles 84 to 94°]", "Pu": "6 S (2 at 2.80 and 4 at 2.81 Å) [PuS₆ octahedron, angles 84 to 96°]", "S1": "2 Tm at 2.73 Å, 1 Pu at 2.80 Å and 3 Rb (1 at 3.26 and 2 at 3.31 Å)", "S2": "2 Tm at 2.72 and 2.73 Å, 1 Pu at 2.81 Å and 3 Rb (1 at 3.26, 1 at 3.32 and 1 at 3.33 Å)"}, "lowest_mixture_of_other_formulas": [{"formula": "RbTmS2", "space_group": "R-3m", "share_of_atoms": 0.667, "formation_energy_eV_per_atom": -2.182, "structure_is_from": "the Materials Project"}, {"formula": "RbPuS2", "space_group": "R-3m", "share_of_atoms": 0.333, "formation_energy_eV_per_atom": -1.953, "structure_is_by_analogy": true}], "energy_above_that_mixture_meV_per_atom": 4}, "structure": {"cell": {"a": 6.982, "b": 12.147, "c": 7.942, "beta": 107.13}, "sites": [["Rb", "2a", 0, 0, 0], ["Rb", "4g", 0, 0.3349, 0], ["Tm", "4h", 0, 0.1668, 0.5], ["Pu", "2d", 0, 0.5, 0.5], ["S", "4i", 0.2216, 0, 0.6921], ["S", "8j", 0.2351, 0.3284, 0.6926]], "relaxed_in": "r²SCAN+rVV10", "before_relaxation": {"source": "a calculated one from the Alexandria database", "space_group": "C2/m", "cell": {"a": 7.065, "b": 12.238, "c": 8.013, "beta": 107.1}, "sites": [["Rb", "2a", 0, 0, 0], ["Rb", "4g", 0, 0.3338, 0], ["Tm", "4h", 0, 0.1667, 0.5], ["Pu", "2d", 0, 0.5, 0.5], ["S", "4i", 0.223, 0, 0.6899], ["S", "8j", 0.2335, 0.3299, 0.69]]}}, "notes_on_the_results": {"notes": ["Another state ties with parallel spins, which are shown by convention.", "Through its 6 S, Tm shares edges with 3 Tm and 3 Pu. Through its 6 S, Pu shares edges with 6 Tm. That count leaves out Rb.", "The formation energy is relative to bcc Rb, hcp Tm (taken without spin, though weak 5d moments would lower that metal by about 25 meV per atom in r²SCAN with 4f frozen), distorted δ-Pu (not its usual form, antiferromagnetic in r²SCAN+rVV10, unlike the real metal) and orthorhombic S₈.", "The magnetic order is undecided, since the lowest states are too close to rank with confidence.", "The gap depends on the order: in r²SCAN+rVV10 and on the same k-points, another state, with opposed spins and no net moment, has a gap that is 0.05 eV wider.", "The band gap is direct, at the zone-boundary point k = (0, 1, 0.5). Both edges of the gap belong to the majority spin. The valence bands are as high at the zone-boundary point k = (0, 1, 0), to within 0.01 eV. r²SCAN puts the filled 5f levels of plutonium too high and the empty ones too low, so the real gap may be much wider than r²SCAN's. Here k is in the reciprocal axes of the conventional cell.", "A further run with spin–orbit coupling gave no result, since in it the electrons did not reach self-consistency."]}, "run_times": {"relaxation_and_ground_state": ["The learned potential PET-OMat, first guess at the structure, which DFT may not use (12 atoms): 8 s on 4 vCPUs (AMD EPYC).", "Our DFT code, r²SCAN+rVV10 single point, 6 runs (12 atoms, spin-polarised): from 15 s (30 k-points, light settings) to 37 s (30 k-points) on 4 vCPUs (AMD EPYC), summing to 2.0 min.", "Our DFT code, r²SCAN+rVV10 single point, 11 runs (spin-polarised): from 13 s (12 atoms, 48 k-points, light settings) to 3.1 min (48 atoms, 12 k-points, light settings) on 16 vCPUs, summing to 10 min.", "Our DFT code, r²SCAN+rVV10 relaxation, 2 runs (spin-polarised): 49 s (12 atoms, 30 k-points, 5 steps) and 98 s (24 atoms, 40 k-points, 2 steps) on 16 vCPUs.", "Our DFT code, r²SCAN+rVV10 single point with band energies, 3 runs (12 atoms, 180 k-points, spin-polarised): from 35 s (bands at 130 k-points) to 88 s (bands at 29 k-points) on 16 vCPUs, summing to 3.0 min."]}}